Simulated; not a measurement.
{"formula": "K2TlNpO5", "space_group": "Immm", "property": "refractive index and optical absorption", "method": {"name": "r²SCAN by independent particles, moved to HSE06's gap, without excitons, local fields, phonons or spin–orbit coupling", "program": "dft", "known_error": "In our tests on 54 crystals with direct gaps over 1.2 eV, it missed the refractive index measured below the gap by 3% on average, while Abbe numbers were about a quarter too high, and absorption near the edge was often only half the measured."}, "notes": ["The onsets share the error of HSE06's gap. In our three tests on gaps that end in an empty f level, HSE06 without spin–orbit coupling lay 0 to 1.1 eV above the measured optical gap.", "Coordinates of k are in the reciprocal axes of the conventional cell.", "The remaining notes are on the crystal's structure and ground state.", "Where empty 5f levels set the gap, that in r²SCAN can be far narrower than a hybrid functional's, and we haven't tested it against measurement.", "With spin–orbit coupling a gap in r²SCAN is usually too narrow, so it needn't be nearer the real one than the gap without."], "caution": "Some of these results are doubtful; see the notes after them.", "structure": {"cell": {"a": 4.325, "b": 6.255, "c": 12.278}, "sites": [["K", "4i", 0, 0, 0.2744], ["Tl", "2b", 0, 0.5, 0.5], ["Np", "2d", 0.5, 0, 0.5], ["O", "2c", 0.5, 0.5, 0], ["O", "8l", 0, 0.2835, 0.1138]], "relaxed_in": "r²SCAN", "starting_structure": "a calculated one from the Alexandria database"}, "values": {"refractive_index_at_long_wavelengths": 1.99, "electronic_permittivity": 3.94, "refractive_index_at_589_nm": 2.06, "refractive_index_at_589_nm_by_polarisation": {"along a": 2.06, "along b": 2.09, "along c": 2.02}, "birefringence_at_long_wavelengths": 0.051, "birefringence_at_589_nm": 0.068, "abbe_number": 17, "onset_of_direct_absorption_at_1_per_μm_eV": 3.17, "onset_above_band_gap_eV": 0.42, "onset_of_direct_absorption_at_10_per_μm_eV": 3.95, "direct_absorption_at_589_nm_per_μm": 0, "efficiency_of_an_ideal_solar_cell_0.5_μm_thick_by_direct_absorption_percent": 2.7}, "ground_state": {"method": "r²SCAN", "program": "dft", "energy_above_hull_meV_per_atom": 98, "magnetic_order": "none"}, "notes_on_the_results": {"notes": ["Every transition is moved up by 1.61 eV, which makes the least direct gap 2.85 eV, as in HSE06. The band gap in HSE06 is 2.75 eV, and without phonons nothing is absorbed between the two.", "The transition across r²SCAN's least direct gap, at the zone-boundary point k = (0, 0.5, 0.5), is forbidden or nearly so: its Kane energy 2|p|²/m is under 0.01 eV. No transition at that point up to 3.0 eV higher has a mean Kane energy of 1 eV.", "Direct absorption that is under 1 per μm, but can still matter in a thick piece, begins at the least direct gap of 2.85 eV.", "Some polarisation reaches 1 per μm at 2.94 eV, but from 3.43 to 3.74 eV none does, and only at 3.94 eV do they all. By axis, it is first reached at 3.39 eV along a, 2.94 eV along b and 3.94 eV along c. In between, the strongest absorption falls back to 0.24 per μm, at 3.54 eV.", "Up to 10 eV, the mean ε₂, smoothed by 0.1 eV, has peaks of 0.14 at 3.2 eV, 4.2 at 4.2 eV, 6.3 at 8.2 eV and 6.4 at 9.5 eV.", "Sunlight (AM1.5G) offers 3.5 mA/cm² above the band gap of 2.75 eV, of which a film 500 nm thick on a mirror, with no reflection at its front, absorbs 1.2 by direct transitions. With only the radiative loss of a perfect absorber with that gap, a film's efficiency would be 2.7%. That is as uncertain as the absorption near the edge.", "The shift exceeds the gap that it corrects, so the strength of the absorption near the edge is uncertain. With an empty 5f shell, the real absorption can begin far under HSE06's gap. UO₃'s begins about 1 eV under it (Wei et al., Chem. Sci. 16, 6744, 2025), and uranyl salts absorb from 2.5 eV (Skrodzki et al., Sci. Rep. 8, 11629, 2018), though our HSE06 gives UO₂F₂ a gap of 5.0 eV. If p, d or f levels of Tl and Np form a band edge, spin–orbit coupling mixes them, which can brighten a weak or forbidden transition, though not one that parity forbids, and can shrink the spread between polarisations. r²SCAN misplaces the f levels of Np, so the transitions from or to them are unreliable.", "Spin–orbit coupling, which is left out, narrows the least direct gap by 0.32 eV, and may move the onsets by as much. The Abbe number would be lower, with the edge so near to blue light. A solar cell's efficiency could be far from this one.", "A weaker band lies below the main absorption, and the onset at 1 per μm may be either's."]}, "run_times": {"this_property": ["HSE06 single point with band energies (9 atoms, 135 k-points, bands at 6 k-points): 2.0 min on 16 vCPUs (Intel Xeon).", "r²SCAN single point with independent-particle optics, 2 runs (9 atoms, 120 k-points): 28 s (1 k-point for the optics, 25 empty bands) and 6.7 min (46 empty bands, k·p interpolation between the k-points) on 4 vCPUs (Intel Xeon).", "Together these used 61 vCPU-minutes."]}}